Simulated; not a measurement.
{"formula": "BaCuScTe2Se", "space_group": "Cmcm", "property": "band gap", "method": {"name": "HSE06, without phonons or spin–orbit coupling, but for the values that name the coupling", "program": "dft", "known_error": "In our tests on 80 compounds of Cu or Ag, HSE06 missed the measured gap by 0.35 eV on average, and was usually too narrow."}, "notes": ["The change that spin–orbit coupling makes to the gap is from HSE06 made self-consistent with it.", "Coordinates of k are in the reciprocal axes of the conventional cell."], "structure": {"cell": {"a": 4.225, "b": 14.522, "c": 10.556}, "sites": [["Ba", "4c", 0, 0.2656, 0.25], ["Cu", "4c", 0, 0.5277, 0.25], ["Sc", "4a", 0, 0, 0], ["Te", "8f", 0, 0.3652, 0.5535], ["Se", "4c", 0, 0.9393, 0.25]], "relaxed_in": "r²SCAN+rVV10", "starting_structure": "a calculated one from the Open Quantum Materials Database"}, "values": {"band_gap_eV": 1.01, "gap_type": "indirect", "valence_top_at": "Γ", "conduction_bottom_at": "zone-boundary point k = (0, 1, 0)", "least_direct_gap_eV": 1.51, "least_direct_gap_at": "zone-boundary point k = (0, 1, 0)", "band_gap_with_spin_orbit_eV": 0.82, "least_direct_gap_with_spin_orbit_eV": 1.31}, "ground_state": {"method": "r²SCAN+rVV10", "program": "dft", "energy_above_hull_meV_per_atom": 4, "band_gap_eV": 0.52, "band_gap_with_spin_orbit_eV": 0.38, "magnetic_order": "none"}, "run_times": {"this_property": ["HSE06 single point with band energies (12 atoms, 81 k-points, bands at 3 k-points): 61 s on 16 vCPUs (AMD EPYC).", "HSE06 single point (12 atoms, 81 k-points): 2.9 min on 16 vCPUs (AMD EPYC).", "HSE06 single point (12 atoms, 12 k-points): 11 s on 16 vCPUs (AMD EPYC).", "HSE06+SOC single point (12 atoms, 12 k-points): 76 s on 16 vCPUs (AMD EPYC).", "Together these used 85 vCPU-minutes."]}}